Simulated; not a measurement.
{"formula": "La6Zn2Al", "space_group": "Immm", "property": "electric field gradients and quadrupole couplings", "method": {"name": "r²SCAN", "program": "dft", "known_error": "In our tests on 74 crystals, 83 quadrupole couplings of various elements lay typically 10% from the measured ones, and within 25% four times in five, though small ones can be far off."}, "notes": ["The gradients are for atoms at rest. Vzz is the tensor's principal value of largest size. A coupling is the size of eQVzz/h, for the isotope's tabulated quadrupole moment Q (Stone, IAEA, INDC(NDS)-0833, 2021). A site's number counts its element's sites in the structure's order."], "structure": {"cell": {"a": 10.217, "b": 10.368, "c": 10.516}, "sites": [["La", "8l", 0, 0.3008, 0.2445], ["La", "8m", 0.2224, 0, 0.1798], ["La", "8n", 0.268, 0.3188, 0], ["Zn", "4g", 0, 0.1307, 0], ["Zn", "4i", 0, 0, 0.378], ["Al", "2b", 0, 0.5, 0.5], ["Al", "2d", 0.5, 0, 0.5]], "relaxed_in": "r²SCAN", "starting_structure": "a calculated one from the Alexandria database"}, "values": {"sites": {"La1": {"Vzz_1e21_V_per_m2": 14.5, "asymmetry": 0.39, "isotope": "139La", "quadrupole_coupling_size_MHz": 72.2, "highest_NQR_line_MHz": 15.2}, "La2": {"Vzz_1e21_V_per_m2": -6.86, "asymmetry": 0.6, "isotope": "139La", "quadrupole_coupling_size_MHz": 34.1, "highest_NQR_line_MHz": 7.04}, "La3": {"Vzz_1e21_V_per_m2": -11.0, "asymmetry": 0.39, "isotope": "139La", "quadrupole_coupling_size_MHz": 55.0, "highest_NQR_line_MHz": 11.6}, "Zn1": {"Vzz_1e21_V_per_m2": -3.89, "asymmetry": 0.35, "isotope": "67Zn", "quadrupole_coupling_size_MHz": 11.5, "highest_NQR_line_MHz": 3.36}, "Zn2": {"Vzz_1e21_V_per_m2": 4.86, "asymmetry": 0.67, "isotope": "67Zn", "quadrupole_coupling_size_MHz": 14.3, "highest_NQR_line_MHz": 4.01}, "Al1": {"Vzz_1e21_V_per_m2": -1.06, "asymmetry": 0.53, "Vzz_axis": "along c", "isotope": "27Al", "quadrupole_coupling_size_MHz": 3.75, "highest_NQR_line_MHz": 1.07}, "Al2": {"Vzz_1e21_V_per_m2": -0.84, "asymmetry": 0.06, "Vzz_axis": "along b", "isotope": "27Al", "quadrupole_coupling_size_MHz": 2.98, "highest_NQR_line_MHz": 0.893}}}, "ground_state": {"method": "r²SCAN", "program": "dft", "energy_above_hull_meV_per_atom": 67, "magnetic_order": "none"}, "notes_on_the_results": {"notes": ["By Löwdin's projections, Al1's p orbital along the axis of Vzz holds 0.78 electrons, and the two across it 0.80 each on average; Al2's p orbital along the axis of Vzz holds 0.82 electrons, and the two across it 0.75 each on average. These counts move charge from anions to cations, so they compare only between sites with like neighbours, and to about 0.03 electron. In our tests an imbalance of under 0.2 electron followed the gradient poorly.", "At La1, La2, La3, Zn1 and Zn2, a coarser mesh of k-points may change the gradient by up to a quarter, or by 0.04 × 10²¹ V/m² where it is small."]}, "run_times": {"this_property": ["r²SCAN single point with electric field gradients, 2 runs (18 atoms): 24 s (192 k-points) and 30 s (7×7×7 k-mesh) on 16 vCPUs (AMD EPYC).", "r²SCAN single point (18 atoms, 192 k-points): 38 s on 16 vCPUs (Intel Xeon).", "Together these used 25 vCPU-minutes."]}}